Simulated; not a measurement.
{"formula": "Cs4RbBr5", "space_group": "I4/mmm", "property": "relaxed structure and formation energy", "method": {"name": "r²SCAN+rVV10", "program": "dft"}, "notes": ["A learned potential took the relaxation's first steps, and DFT finished it. No distortion of lower symmetry was looked for, except any that an order of spins or orbitals brings, so the crystal may be unstable against one.", "The hull is built from a list of measured and predicted phases of these elements, in the same method. Most of those were relaxed by a learned potential and then loosely by DFT, which in a few left the potential's cell as it was.", "A label such as Cs1 counts that element's sites, in the structure's order.", "The formation energy is relative to bcc Cs, bcc Rb and solid Br₂.", "The gap of a halide in r²SCAN+rVV10 is typically 25 to 35% too narrow, by our tests."], "values": {"formation_energy_eV_per_atom": -2.005, "energy_above_hull_meV_per_atom": 40, "cohesive_energy_eV_per_atom": 3.14, "band_gap_eV": 4.83, "gap_is_direct": true, "least_direct_gap_eV": 4.83, "density_g_per_cm3": 3.68, "volume_Å3_per_atom": 45.82, "magnetic_order": "none", "dimensions_of_bonding": 3, "is_polar": false, "nearest_neighbours_Å": {"Rb–Br": 3.46, "Cs–Br": 3.54}, "neighbours": {"Cs1": "6 Br (4 at 3.58, 1 at 3.61 and 1 at 3.64 Å) [CsBr₆ octahedron]", "Cs2": "6 Br (1 at 3.54, 4 at 3.58 and 1 at 3.61 Å) [CsBr₆ octahedron]", "Rb": "6 Br (2 at 3.46 and 4 at 3.58 Å) [RbBr₆ octahedron]", "Br1": "2 Cs at 3.54 Å and 4 Rb at 3.58 Å", "Br2": "1 Rb at 3.46 Å and 5 Cs (4 at 3.58 and 1 at 3.64 Å)", "Br3": "6 Cs (4 at 3.58 and 2 at 3.61 Å)"}, "lowest_mixture_of_other_formulas": [{"formula": "CsBr", "space_group": "Pm-3m", "share_of_atoms": 0.8, "formation_energy_eV_per_atom": -2.06, "structure_is_from": "the Materials Project"}, {"formula": "RbBr", "space_group": "Pm-3m", "share_of_atoms": 0.2, "formation_energy_eV_per_atom": -1.985, "structure_is_from": "the Materials Project"}], "energy_above_that_mixture_meV_per_atom": 40}, "structure": {"cell": {"a": 5.064, "c": 35.738}, "sites": [["Cs", "4e", 0, 0, 0.1987], ["Cs", "4e", 0, 0, 0.4008], ["Rb", "2a", 0, 0, 0], ["Br", "2b", 0, 0, 0.5], ["Br", "4e", 0, 0, 0.0967], ["Br", "4e", 0, 0, 0.2997]], "relaxed_in": "r²SCAN+rVV10", "before_relaxation": {"source": "a calculated one from the Alexandria database", "space_group": "I4/mmm", "cell": {"a": 5.168, "c": 36.466}, "sites": [["Cs", "4e", 0, 0, 0.199], ["Cs", "4e", 0, 0, 0.4011], ["Rb", "2a", 0, 0, 0], ["Br", "2b", 0, 0, 0.5], ["Br", "4e", 0, 0, 0.0968], ["Br", "4e", 0, 0, 0.3003]]}}, "notes_on_the_results": {"notes": ["The RbBr in the mixture lies 3 meV per atom below its usual form, which is in space group Fm-3m (COD 9009737).", "Another structure of this formula, one from Alexandria in space group Immm, lies 1 meV per atom below the crystal, which counts as a tie, and its volume is about 2% larger.", "No moments survive from a start with parallel spins.", "The band gap is direct, at Γ."], "on_the_method": {"known_error": "On compounds with a large volume per atom in our tests, it missed measured formation enthalpies by 0.06 eV per atom and volumes by 1.7% on average. Its competing phases and elements may have used any of our builds. Put on one zero, their energies agreed within 0.13 meV per atom in nine of ten, but about one magnetic run in fifty ended in another state."}}, "run_times": {"relaxation_and_ground_state": ["The learned potential PET-MAD, first guess at the structure, which DFT may not use (10 atoms): 7 s on 4 vCPUs (AMD EPYC).", "r²SCAN+rVV10 single point (10 atoms, 25 k-points, spin-polarised): 15 s on 4 vCPUs (Intel Xeon).", "r²SCAN+rVV10 relaxation (10 atoms, 25 k-points, 5 steps): 21 s on 4 vCPUs (Intel Xeon).", "r²SCAN+rVV10 relaxation (10 atoms, 128 k-points, 2 steps): 9 s on 16 vCPUs (Intel Xeon).", "r²SCAN+rVV10 single point with band energies, 2 runs (10 atoms, 25 k-points): 12 s (bands at 3 k-points) and 18 s (bands at 29 k-points) on 4 vCPUs (Intel Xeon).", "Together these used 7.3 vCPU-minutes."]}}